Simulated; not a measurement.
{"formula": "Hf2Au", "space_group": "I4/mmm", "property": "phonon-limited electrical resistivity", "method": {"name": "Harmonic phonons and their coupling to the electrons by linear response in r²SCAN, without spin–orbit coupling, and then the Boltzmann equation, whose result our own script scales to the converged plasma energy", "program": "dft", "known_error": "In our tests it gave 0.35 to 1.6 times the measured resistivities of 37 compounds, and typically 0.85 times."}, "notes": ["The mesh of phonons stands for a supercell 12 Å wide. The electrons' smearing of 0.4 eV, with which the phonons were calculated, can hide a weak charge-density wave. For the sums over the Fermi surface, the phonons and their coupling were interpolated onto a much denser mesh.", "The resistivity that is given without an axis is the inverse of the conductivity's mean over directions, the mean free path is a mean too, and the plasma energy a root mean square.", "Spin–orbit coupling is left out, which may matter with Au.", "In our tests on 20 superconductors, λ in r²SCAN was typically 1.5 times the value inferred from experiment."], "caution": "Some of these results are doubtful; see the notes after them.", "structure": {"cell": {"a": 3.228, "c": 11.683}, "sites": [["Hf", "4e", 0, 0, 0.338], ["Au", "2a", 0, 0, 0]], "relaxed_in": "r²SCAN", "starting_structure": "a measured one from the Crystallography Open Database"}, "values": {"resistivity_300K_microohm_cm": 21, "resistivity_by_axis_300K_microohm_cm": {"a": 20, "c": 25}, "resistivity_rise_300K_percent_per_K": 0.34, "resistivity_77K_microohm_cm": 4.8, "resistivity_of_8nm_wire_along_best_of_three_axes_300K_microohm_cm": 40, "current_weighted_mean_free_path_300K_nm": 12, "drude_lifetime_300K_fs": 16, "electronic_thermal_conductivity_by_wiedemann_franz_300K_W_per_m_K": 34, "plasma_energy_eV": 3.8, "plasma_energy_by_axis_eV": {"a": 4.1, "c": 3.2}, "root_mean_square_fermi_speed_1e6_m_per_s": 0.65, "states_of_both_spins_at_fermi_level_per_eV_per_atom": 0.27, "electron_phonon_coupling_lambda": 0.27, "transport_electron_phonon_coupling": 0.27, "phonon_energy_below_which_half_of_the_transport_coupling_lies_meV": 7.5, "phonon_energy_below_which_half_of_the_resistivity_at_77K_lies_meV": 7.1}, "ground_state": {"method": "r²SCAN", "program": "dft", "energy_above_hull_meV_per_atom": 0, "magnetic_order": "none"}, "notes_on_the_results": {"notes": ["A separate calculation in PBEsol, with spin–orbit coupling, gave 32 μΩ cm at 300 K, so either value may be well off.", "In μΩ cm, the resistivity is 1207 times the transport coupling, λ_tr, over the square of the plasma energy in eV, times 0.99 for how fully 300 K excites the phonons, and times 0.95 for the rest: the current favours the states that scatter least, and the bands change within kT of the Fermi level. The rise with temperature and the value at 77 K are by Ziman's formula, which at 77 K lay 10 to 80% above the full Boltzmann equation in our tests.", "The wire is a square one along a, the best of three directions at right angles, whose walls scatter every electron diffusely. Wires in other directions may differ: in our two tests on cubic metals, they gave up to 7% more in NiAl, and about twice as much in ReO₃.", "The mean free path isn't scaled to the converged plasma energy, and its convergence with the mesh for the Fermi surface wasn't checked. With an eighth of the points on the mesh for the Fermi surface, the resistivity comes out 2% lower, and changes by up to 2% along single directions, and the wire's differs by 2%. The full mesh's density of states is within 3% of the converged one. The phonons' own mesh wasn't refined. The phonons were calculated directly at none of the wavevectors that would double the primitive cell, so an instability there could be missed."]}, "run_times": {"this_property": ["r²SCAN single point (3 atoms, 147 k-points): 6 s on 4 vCPUs (AMD EPYC).", "r²SCAN relaxation (3 atoms, 576 k-points, 4 steps): 9 s on 4 vCPUs (AMD EPYC).", "r²SCAN relaxation (3 atoms, 3,456 k-points, 4 steps): 10 s on 16 vCPUs (AMD EPYC).", "r²SCAN DFPT electron–phonon coupling with its ground state, Boltzmann resistivity and Eliashberg equations (3 atoms, 675 k-points, 25-point q-mesh, 12,800-point fine k- and q-mesh): 53 min on 16 vCPUs (AMD EPYC).", "Together these used 14 vCPU-hours."]}}